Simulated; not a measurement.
{"material": "GeSe on SnSb₂Te₄", "family": "stacked monolayers of unlike semiconductors", "design": {"first": "SnSb2Te4", "second": "GeSe"}, "what": "The band offsets of one monolayer on another. The barrier for an electron is the second sheet's conduction edge less the first's, and for a hole the first's valence edge less the second's. Where a sheet's two faces are of different elements, the one named last faces the other sheet. A polar sheet's free structure may be given either way up. No sheet's stability was tested. Structures are Cartesian, in Å.", "method": "Each free sheet is relaxed in r²SCAN+rVV10 within its structure type, after a rough relaxation in PBEsol. Its band edges against the vacuum are HSE06's, with r²SCAN's shift by spin–orbit coupling. A slightly strained common cell, relaxed in r²SCAN+rVV10, adds the dipole that joining makes. It stands for a twisted or incommensurate stack, on which the spacing and binding depend. The sheets' mixing of states and screening of each other are left out, as are excitons, and an alloy is one ordered cell. All is in VASP, without spin polarisation.", "check_against_measurements": {"summary": "No barrier for electrons was scored against a measurement in this family. Five between dichalcogenides of Mo, W or Pt were missed by 0.07 eV on average (Baranowski 2017, Li 2021, Catanzaro 2023, Zhao 2024, Zhang 2025). The one that was found for another sheet, from MoS₂ into BN, is converted from two measurements for holes that disagree (Xing 2020, Huberich 2026), and the calculation is 1.3 eV under their mean. The barrier for holes failed its check, mostly through doubtful measurements that it missed by up to 2.8 eV, as from WSe₂ into SnS₂ (Zribi 2019). It was 0.4 to 0.5 eV too small into BN from three dichalcogenides (Ulstrup 2019, Sushko 2020, Magorrian 2022), and 0.4 too large from MoSe₂ into PbI₂ (Xiao 2020). From WS₂ into GaS it is 0.97 eV, against 0.58 for stoichiometric GaS and 0.92 for a sulphur-poor film (Lu 2021). The least change below is a guess from those misses. No binding energy was checked.", "properties": {"barrier for electrons": {"bar": "unchecked", "least_change_taken_as_resolved": "0.6 eV"}}, "failed": {"barrier for holes": "an error in a change of 1.12 eV, against a bar of 0.35 and 1.07 for predicting no change, mostly through three doubtful measurements among nine"}}, "caution": "Some of these results are doubtful; see the notes after them.", "first": {"name": "SnSb2Te4", "formula": "SnSb2Te4", "structure_type": "seven planes, like GeBi₂Te₄", "edges_against_the_facing_vacuum_eV": {"r2SCAN": {"valence": -5.018, "conduction": -4.162}, "HSE06": {"valence": -5.117, "conduction": -4.16}, "HSE06_with_spin_orbit_shift": {"valence": -5.003, "conduction": -4.419}}, "edges_in_this_cell's_zone": ["0.12 Å⁻¹ from Γ", "Γ"], "gap_eV": 0.585, "least_direct_gap_eV": 0.7, "vacuum_rise_from_far_to_facing_side_eV": 0.0, "before_relaxing": {"symbols": ["Sn", "Te", "Te", "Sb", "Sb", "Te", "Te"], "cell": [[4.36111, 0.0, 0.0], [-2.180555, 3.776832, 0.0], [0.0, 0.0, 25.060336]], "positions": [[0.0, 0.0, 12.530168], [0.0, 2.517888, 10.63714], [2.180555, 1.258944, 14.423196], [2.180555, 1.258944, 8.655442], [-0.0, 2.517888, 16.404894], [0.0, 0.0, 7.0], [0.0, 0.0, 18.060336]]}, "relaxed": {"symbols": ["Sn", "Te", "Te", "Sb", "Sb", "Te", "Te"], "cell": [[4.321106, 0.0, 0.0], [-2.160553, 3.742188, 0.0], [0.0, 0.0, 25.060537]], "positions": [[0.0, 0.0, 12.530268], [-0.0, 2.494792, 10.636823], [2.160553, 1.247396, 14.423714], [2.160553, 1.247396, 8.658553], [-0.0, 2.494792, 16.401983], [0.0, 0.0, 7.0], [0.0, 0.0, 18.060537]]}}, "second": {"name": "GeSe", "formula": "GeSe", "structure_type": "puckered, like black phosphorus", "edges_against_the_facing_vacuum_eV": {"r2SCAN": {"valence": -4.908, "conduction": -3.314}, "HSE06": {"valence": -5.065, "conduction": -3.193}, "HSE06_with_spin_orbit_shift": {"valence": -5.048, "conduction": -3.229}}, "edges_in_this_cell's_zone": ["0.55 Å⁻¹ from Γ", "0.65 Å⁻¹ from Γ"], "gap_eV": 1.819, "least_direct_gap_eV": 2.076, "vacuum_rise_from_far_to_facing_side_eV": -0.0, "before_relaxing": {"symbols": ["Ge", "Se", "Ge", "Se"], "cell": [[3.96, 0.0, 0.0], [0.0, 4.368, 0.0], [0.0, 0.0, 16.544]], "positions": [[0.0, 0.17472, 9.544], [1.98, 2.00928, 9.544], [1.98, 2.35872, 7.0], [0.0, -0.17472, 7.0]]}, "relaxed": {"symbols": ["Ge", "Se", "Ge", "Se"], "cell": [[3.786147, 0.0, 0.0], [0.0, 4.580577, 0.0], [0.0, 0.0, 16.58345]], "positions": [[0.0, 0.279277, 9.58345], [1.893074, 2.011011, 9.462981], [1.893074, 2.569566, 7.0], [0.0, 4.3013, 7.120468]]}}, "alignment": "type I, with both carriers lowest in SnSb₂Te₄", "barriers_from_first_into_second_eV": {"electron": 1.225, "hole": 0.01}, "stack": {"principal_strains": [[0.0116, -0.0278], [0.0304, -0.0112]], "spacing_A": 3.304, "rigid_binding_meV_per_A2": 19.03, "rise_of_second_sheet_by_the_dipole_eV": 0.035, "before_relaxing": {"symbols": ["Sn", "Te", "Te", "Sb", "Sb", "Te", "Te", "Sn", "Te", "Te", "Sb", "Sb", "Te", "Te", "Sn", "Te", "Te", "Sb", "Sb", "Te", "Te", "Sn", "Te", "Te", "Sb", "Sb", "Te", "Te", "Sn", "Te", "Te", "Sb", "Sb", "Te", "Te", "Sn", "Te", "Te", "Sb", "Sb", "Te", "Te", "Sn", "Te", "Te", "Sb", "Sb", "Te", "Te", "Sn", "Te", "Te", "Sb", "Sb", "Te", "Te", "Sn", "Te", "Te", "Sb", "Sb", "Te", "Te", "Sn", "Te", "Te", "Sb", "Sb", "Te", "Te", "Ge", "Se", "Ge", "Se", "Ge", "Se", "Ge", "Se", "Ge", "Se", "Ge", "Se", "Ge", "Se", "Ge", "Se", "Ge", "Se", "Ge", "Se", "Ge", "Se", "Ge", "Se", "Ge", "Se", "Ge", "Se", "Ge", "Se", "Ge", "Se", "Ge", "Se", "Ge", "Se"], "cell": [[11.395567, 0.0, 0.0], [-4.344698, 13.954941, 0.0], [0.0, 0.0, 31.495987]], "positions": [[8.247514, 2.790988, 12.530268], [6.547694, 0.930329, 10.636823], [5.823577, 3.256153, 14.423714], [5.823577, 3.256153, 8.658553], [6.547694, 0.930329, 16.401983], [8.247514, 2.790988, 7.0], [8.247514, 2.790988, 18.060537], [6.075165, 9.768459, 12.530268], [4.375345, 7.9078, 10.636823], [3.651229, 10.233624, 14.423714], [3.651229, 10.233624, 8.658553], [4.375345, 7.9078, 16.401983], [6.075165, 9.768459, 7.0], [6.075165, 9.768459, 18.060537], [5.099461, 5.581977, 12.530268], [3.399641, 3.721318, 10.636823], [2.675524, 6.047141, 14.423714], [2.675524, 6.047141, 8.658553], [3.399641, 3.721318, 16.401983], [5.099461, 5.581977, 7.0], [5.099461, 5.581977, 18.060537], [4.123757, 1.395494, 12.530268], [-1.920761, 13.489777, 10.636823], [1.69982, 1.860659, 14.423714], [1.69982, 1.860659, 8.658553], [-1.920761, 13.489777, 16.401983], [4.123757, 1.395494, 7.0], [4.123757, 1.395494, 18.060537], [2.927112, 12.559447, 12.530268], [1.227292, 10.698788, 10.636823], [0.503176, 13.024612, 14.423714], [0.503176, 13.024612, 8.658553], [1.227292, 10.698788, 16.401983], [2.927112, 12.559447, 7.0], [2.927112, 12.559447, 18.060537], [1.951408, 8.372965, 12.530268], [0.251588, 6.512306, 10.636823], [-0.472528, 8.83813, 14.423714], [-0.472528, 8.83813, 8.658553], [0.251588, 6.512306, 16.401983], [1.951408, 8.372965, 7.0], [1.951408, 8.372965, 18.060537], [0.975704, 4.186482, 12.530268], [-0.724116, 2.325824, 10.636823], [-1.448233, 4.651647, 14.423714], [-1.448233, 4.651647, 8.658553], [-0.724116, 2.325824, 16.401983], [0.975704, 4.186482, 7.0], [0.975704, 4.186482, 18.060537], [0.0, 0.0, 12.530268], [5.351049, 12.094283, 10.636823], [8.97163, 0.465165, 14.423714], [8.97163, 0.465165, 8.658553], [5.351049, 12.094283, 16.401983], [0.0, 0.0, 7.0], [0.0, 0.0, 18.060537], [-1.196645, 11.163953, 12.530268], [-2.896465, 9.303294, 10.636823], [-3.620581, 11.629118, 14.423714], [-3.620581, 11.629118, 8.658553], [-2.896465, 9.303294, 16.401983], [-1.196645, 11.163953, 7.0], [-1.196645, 11.163953, 18.060537], [-2.172349, 6.977471, 12.530268], [7.523398, 5.116812, 10.636823], [6.799282, 7.442635, 14.423714], [6.799282, 7.442635, 8.658553], [7.523398, 5.116812, 16.401983], [-2.172349, 6.977471, 7.0], [-2.172349, 6.977471, 18.060537], [0.2989, 0.45361, 21.912537], [2.129333, 2.212213, 22.033006], [2.107132, 2.779434, 24.495987], [0.139042, 4.538037, 24.375519], [0.116841, 5.105257, 21.912537], [1.947274, 6.86386, 22.033006], [1.925074, 7.431081, 24.495987], [-0.043017, 9.189684, 24.375519], [-0.065217, 9.756904, 21.912537], [1.765216, 11.515507, 22.033006], [1.743016, 12.082729, 24.495987], [-0.225075, 13.841331, 24.375519], [4.097422, 0.45361, 21.912537], [5.927855, 2.212213, 22.033006], [5.905655, 2.779434, 24.495987], [3.937564, 4.538037, 24.375519], [3.915364, 5.105257, 21.912537], [5.745796, 6.86386, 22.033006], [5.723596, 7.431081, 24.495987], [3.755506, 9.189684, 24.375519], [3.733305, 9.756904, 21.912537], [5.563738, 11.515507, 22.033006], [5.541538, 12.082729, 24.495987], [3.573447, 13.841331, 24.375519], [7.895945, 0.45361, 21.912537], [9.726377, 2.212213, 22.033006], [9.704177, 2.779434, 24.495987], [7.736086, 4.538037, 24.375519], [7.713886, 5.105257, 21.912537], [9.544319, 6.86386, 22.033006], [-1.873448, 7.431081, 24.495987], [7.554028, 9.189684, 24.375519], [7.531828, 9.756904, 21.912537], [-2.033307, 11.515507, 22.033006], [-2.055507, 12.082729, 24.495987], [7.371969, 13.841331, 24.375519]]}, "relaxed": {"symbols": ["Sn", "Te", "Te", "Sb", "Sb", "Te", "Te", "Sn", "Te", "Te", "Sb", "Sb", "Te", "Te", "Sn", "Te", "Te", "Sb", "Sb", "Te", "Te", "Sn", "Te", "Te", "Sb", "Sb", "Te", "Te", "Sn", "Te", "Te", "Sb", "Sb", "Te", "Te", "Sn", "Te", "Te", "Sb", "Sb", "Te", "Te", "Sn", "Te", "Te", "Sb", "Sb", "Te", "Te", "Sn", "Te", "Te", "Sb", "Sb", "Te", "Te", "Sn", "Te", "Te", "Sb", "Sb", "Te", "Te", "Sn", "Te", "Te", "Sb", "Sb", "Te", "Te", "Ge", "Se", "Ge", "Se", "Ge", "Se", "Ge", "Se", "Ge", "Se", "Ge", "Se", "Ge", "Se", "Ge", "Se", "Ge", "Se", "Ge", "Se", "Ge", "Se", "Ge", "Se", "Ge", "Se", "Ge", "Se", "Ge", "Se", "Ge", "Se", "Ge", "Se", "Ge", "Se"], "cell": [[11.395567, 0.0, 0.0], [-4.344698, 13.954941, 0.0], [0.0, 0.0, 31.174599]], "positions": [[8.245004, 2.793722, 12.579351], [6.551231, 0.947409, 10.671], [5.817786, 3.232499, 14.475237], [5.834989, 3.304592, 8.672066], [6.547798, 0.887721, 16.498431], [8.270124, 2.860055, 7.000782], [8.213211, 2.7251, 18.176744], [6.076971, 9.771077, 12.575308], [4.380521, 7.925813, 10.666828], [3.647203, 10.211308, 14.485074], [3.663559, 10.277575, 8.672887], [4.357119, 7.86906, 16.496301], [6.09543, 9.835848, 7.000814], [6.047487, 9.690913, 18.173954], [5.098327, 5.577767, 12.579362], [3.406012, 3.74084, 10.663694], [2.663836, 6.028091, 14.495075], [2.690808, 6.09208, 8.674381], [3.381635, 3.682447, 16.486175], [5.119695, 5.650083, 7.001643], [5.073635, 5.500644, 18.159399], [4.121657, 1.39143, 12.587528], [-1.918463, 13.506302, 10.666267], [1.683756, 1.838733, 14.495849], [1.7107, 1.907104, 8.675984], [-1.927133, 13.446016, 16.482568], [4.1455, 1.463779, 7.001985], [4.095992, 1.332884, 18.166964], [2.923747, 12.558892, 12.574421], [1.233851, 10.716077, 10.671835], [0.492912, 13.012185, 14.484307], [0.516912, 13.07334, 8.671408], [1.224706, 10.6481, 16.493562], [2.948967, 12.629839, 7.002154], [2.912111, 12.4908, 18.177864], [1.950828, 8.371243, 12.576152], [0.255837, 6.528477, 10.672186], [-0.480495, 8.81853, 14.492852], [-0.460453, 8.883772, 8.670753], [0.245924, 6.463327, 16.502495], [1.971919, 8.444582, 7.001055], [1.92762, 8.328524, 18.185803], [0.97838, 4.185941, 12.578569], [-0.716412, 2.344204, 10.665734], [9.947474, 4.634209, 14.496587], [-1.433983, 4.695969, 8.671296], [10.650199, 2.271137, 16.499794], [0.99539, 4.256309, 7.001049], [0.973732, 4.123306, 18.188191], [0.002606, 0.001834, 12.577762], [5.35614, 12.112112, 10.670277], [8.966483, 0.450773, 14.505956], [8.985456, 0.51247, 8.67218], [5.320858, 12.038478, 16.483583], [0.02094, 0.068037, 7.000587], [7.018752, 13.873616, 18.169453], [-1.19583, 11.166626, 12.588846], [-2.890872, 9.319124, 10.66613], [7.765483, 11.612653, 14.489543], [-3.606629, 11.676591, 8.674376], [8.485305, 9.254603, 16.473672], [-1.176233, 11.231959, 7.002083], [-1.199152, 11.088939, 18.157171], [-2.171721, 6.97837, 12.581605], [7.527317, 5.132756, 10.671721], [6.787397, 7.425168, 14.497445], [6.814021, 7.49384, 8.673396], [7.51111, 5.067341, 16.465348], [-2.15057, 7.046506, 7.0], [9.181264, 6.896821, 18.147549], [0.290302, 0.436234, 21.537112], [2.164438, 2.191587, 21.591938], [2.100009, 2.778014, 24.062778], [0.184103, 4.499449, 23.958112], [0.060326, 5.133023, 21.506025], [1.966838, 6.83945, 21.616057], [1.904109, 7.438618, 24.073959], [-0.006684, 9.16649, 23.927929], [-0.123453, 9.787021, 21.458215], [1.773648, 11.500036, 21.610622], [1.707496, 12.106241, 24.079032], [-0.196179, 13.832942, 23.974794], [4.078606, 0.44903, 21.4879], [5.956311, 2.20318, 21.587575], [5.889596, 2.785124, 24.058598], [3.974696, 4.512944, 23.945634], [3.885057, 5.110823, 21.480778], [5.767606, 6.865442, 21.606392], [5.696515, 7.435317, 24.07217], [3.780901, 9.159957, 23.89195], [3.708675, 9.781817, 21.425569], [5.60088, 11.510781, 21.600576], [5.501501, 12.099912, 24.07406], [3.593565, 13.82686, 23.903672], [7.884098, 0.48419, 21.439652], [9.790035, 2.193704, 21.610319], [9.684752, 2.787234, 24.070365], [7.766344, 4.510767, 23.889305], [7.692298, 5.148156, 21.436607], [-1.831677, 6.877023, 21.726219], [-1.897566, 7.467361, 24.174599], [7.570156, 9.174626, 23.965629], [7.524879, 9.777227, 21.496797], [-2.024458, 11.538877, 21.682069], [-2.082054, 12.105673, 24.152414], [-3.999619, 13.821023, 24.02391]]}}, "notes_on_the_results": {"warnings": ["One barrier is too near zero for this method to settle the type of alignment."]}, "run_times": ["r²SCAN+rVV10 relaxation of a free sheet in VASP, on 8×8 k-points, 2 runs (4 to 7 atoms): 630 to 1,366 s each on 16 vCPUs (AMD EPYC).", "r²SCAN and HSE06 bands of a free sheet in VASP, on 12×12 k-points (7 atoms): 461 s on 16 vCPUs (AMD EPYC).", "r²SCAN bands of a free sheet with spin–orbit coupling in VASP, on 24×24 k-points (7 atoms): 1,059 s on 16 vCPUs (Intel Xeon).", "r²SCAN and HSE06 bands of a free sheet in VASP, on 12×10 k-points (4 atoms): 320 s on 16 vCPUs (AMD EPYC).", "r²SCAN bands of a free sheet with spin–orbit coupling in VASP, on 36×30 k-points (4 atoms): 1,749 s on 16 vCPUs (AMD EPYC).", "r²SCAN+rVV10 search for the stack's spacing in VASP, on 2×2 k-points (106 atoms): 6,272 s on 60 vCPUs (AMD EPYC).", "r²SCAN+rVV10 relaxation of the stack in VASP, on 2×2 k-points, 2 runs (106 atoms): 3,605 to 8,453 s each on 60 vCPUs (AMD EPYC).", "r²SCAN+rVV10 energy and dipole of the stack in VASP, on 2×2 k-points (106 atoms): 1,434 s on 60 vCPUs (AMD EPYC).", "r²SCAN+rVV10 energy and dipole of the stack's lower sheet in VASP, on 2×2 k-points (70 atoms): 909 s on 60 vCPUs (AMD EPYC).", "r²SCAN+rVV10 energy and dipole of the stack's upper sheet in VASP, on 2×2 k-points (36 atoms): 1,278 s on 60 vCPUs (AMD EPYC)."]}